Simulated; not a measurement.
{"formula": "LaAu2Ge2", "space_group": "I4/mmm", "property": "the elastic constants, and the bulk, shear and Young's moduli, in a hybrid", "method": {"name": "small strains in a hybrid, starting from the crystal as relaxed in B3LYP", "program": "dft", "run_in": "B3LYP", "as_run": ["There are no elastic constants in B3LYP. A strained cell's energy doesn't fit a stress that is linear in the strain, as happens near an instability. That was in r²SCAN at B3LYP's lattice, where the cells are first relaxed, so none was run in B3LYP."], "in_general": "The crystal is strained slightly along each independent direction, in the hybrid that relaxed it and its own magnetic order. Each cell's atoms are relaxed on a coarse k-mesh, and r²SCAN's change of stress on a fine one corrects for that, except in a magnetic or correlated insulator, or where a strain nearly closes r²SCAN's gap. The moduli are Hill's means at 0 K. The DFT code relaxes the crystal and each strained cell's atoms, and gives the stresses. Our own scripts combine them and fit the constants."}, "structure": {"cell": {"a": 4.614, "c": 10.451}, "sites": [["La", "2a", 0, 0, 0], ["Au", "4d", 0, 0.5, 0.25], ["Ge", "4e", 0, 0, 0.3798]], "relaxed_in": "B3LYP", "starting_structure": "a calculated one from the Alexandria database"}, "values": {"bulk_modulus_in_GPa": null, "shear_modulus_in_GPa": null, "Young's_modulus_in_GPa": null}, "notes_on_the_results": {"notes": ["There are no elastic constants in B3LYP. A strained cell's energy doesn't fit a stress that is linear in the strain, as happens near an instability. That was in r²SCAN at B3LYP's lattice, where the cells are first relaxed, so none was run in B3LYP."]}, "run_times": {"this_calculation": ["r²SCAN relaxation in a fixed cell for the elastic constants, 5 runs (5 atoms, 15×15×15 k-mesh): from 22 s (3 steps) to 3.8 min (8 steps) on 16 vCPUs (AMD EPYC), summing to 8.3 min."]}}